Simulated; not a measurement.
{"formula": "Ni2NbSn", "space_group": "Fm-3m", "property": "relaxed structure and ground state", "method": {"name": "revPBE", "program": "dft", "in_general": "The crystal is relaxed with density functional theory in a plane-wave PAW code, using revPBE, a GGA functional, with spin. DFT starts from a learned potential's guess (PET-MAD or PET-OMat) where that lies near the starting structure, and from the starting structure too where the guess goes far. A few collinear magnetic orders are tried wherever a moment survives, and the relaxation keeps the starting symmetry unless such an order lowers it. All this is at 0 K, for perfectly ordered crystals, without zero-point energy, spin–orbit coupling, a Hubbard U or long-range dispersion forces."}, "structure": {"cell": {"a": 6.233}, "sites": [["Ni", "8c", 0.25, 0.25, 0.25], ["Nb", "4a", 0, 0, 0], ["Sn", "4b", 0.5, 0.5, 0.5]], "relaxed_in": "revPBE", "starting_structure": "a measured one from the Crystallography Open Database", "before_relaxation": {"space_group": "Fm-3m", "cell": {"a": 6.179}, "sites": [["Ni", "8c", 0.25, 0.25, 0.25], ["Nb", "4a", 0, 0, 0], ["Sn", "4b", 0.5, 0.5, 0.5]]}}, "values": {"volume_Å3_per_atom": 15.13, "density_g_per_cm3": 9.02, "formation_energy_eV_per_atom": -0.181, "band_gap_eV": 0.0, "magnetic_order": "none"}, "measured": ["Measured at an unlisted temperature: a = 6.179 Å (Wernick et al., Materials Letters 2, 90, 1983; COD 1539316). The relaxed volume is 2.6% larger."], "notes_on_the_results": {"notes": ["Relaxed Ni₂NbSn: space group Fm-3m, 4 atoms in the primitive cell, 15.13 Å³ per atom, 9.02 g/cm³", "Neighbours: Ni has 4 Sn at 2.70 Å, 4 Nb at 2.70 Å and 6 Ni at 3.12 Å. Nb has 8 Ni at 2.70 Å and 6 Sn at 3.12 Å. Sn has 8 Ni at 2.70 Å and 6 Nb at 3.12 Å.", "Formation energy: −0.181 eV per atom, from ferromagnetic fcc Ni (space group Fm-3m), bcc Nb (space group Im-3m) and grey Sn (space group Fd-3m).", "Magnetism: no moments. No lower state came from starting with parallel or opposed spins.", "Band gap (revPBE): none, so it is a metal. The density of states at the Fermi level, averaged over about 0.1 eV, is 0.61 per eV per atom."]}, "run_times": {"this_calculation": ["revPBE single point, 7 runs: from 3 s (4 atoms, 8×8×8 k-mesh, light settings) to 12 s (8 atoms, 256 k-points, spin-polarised, light settings) on 4 vCPUs (Intel Xeon), summing to 53 s.", "revPBE relaxation, 2 runs (4 atoms): 8 s (9×9×9 k-mesh, 5 steps) and 9 s (15×15×15 k-mesh, 4 steps) on 4 vCPUs (Intel Xeon).", "revPBE single point with band energies (4 atoms, 9×9×9 k-mesh, bands at 132 k-points): 7 s on 4 vCPUs (Intel Xeon).", "Together these used 5.1 vCPU-minutes."]}}